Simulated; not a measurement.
{"formula": "K2Ni(SO4)2·6H2O", "space_group": "P2_1/c", "property": "effective masses", "method": {"name": "r²SCAN+U without spin–orbit coupling or phonons, as the bare bands' conductivity masses, averaged over each edge's carriers at 300 K", "program": "The DFT code and BoltzTraP2 26.3.1"}, "notes": ["A carrier's mass is the harmonic mean over directions.", "The distance to the next band is the least at one k-point, among the states within 0.1 eV of the edge.", "A density-of-states mass is that of one band with both spins which would hold as many carriers.", "The moments are held in their order, which a real crystal may have lost at 300 K. Another order, even of nearly the same energy, can halve or double a heavy mass.", "Values are capped at 50 mₑ. A heavier mass is only rough, and the interpolation's noise can make it far too light.", "These masses can depend strongly on the U, and with the same U two codes differed by a quarter in one of our tests. Real carriers in such a crystal may hop as small polarons, which are left out.", "Coordinates of k are in the reciprocal axes of the conventional cell.", "The remaining notes are on the crystal's structure and ground state.", "In our tests on oxides of divalent Mn or Ni, the gap in r²SCAN with a U was mostly too narrow, by up to 1.8 eV.", "r²SCAN+U can choose the wrong magnetic order, or give one to a crystal that really has none."], "caution": "Some of these results are doubtful; see the notes after them.", "structure": {"cell": {"a": 6.132, "b": 12.101, "c": 8.921, "beta": 104.71}, "sites": [["K", "4e", 0.3449, 0.1569, 0.6357], ["Ni", "2a", 0, 0, 0], ["H", "4e", 0.0014, 0.6894, 0.6398], ["H", "4e", 0.0727, 0.5992, 0.7691], ["H", "4e", 0.0885, 0.123, 0.2518], ["H", "4e", 0.3181, 0.0862, 0.2174], ["H", "4e", 0.3292, 0.6448, 0.5278], ["H", "4e", 0.3408, 0.5571, 0.4012], ["S", "4e", 0.2768, 0.633, 0.0874], ["O", "4e", 0.035, 0.1145, 0.8317], ["O", "4e", 0.0537, 0.6712, 0.1047], ["O", "4e", 0.1644, 0.1118, 0.1687], ["O", "4e", 0.2496, 0.5713, 0.9411], ["O", "4e", 0.3016, 0.5664, 0.5005], ["O", "4e", 0.3846, 0.5593, 0.2185], ["O", "4e", 0.4266, 0.7298, 0.0894]], "relaxed_in": "r²SCAN+U (U = 2.4 eV on Ni)", "starting_structure": "a calculated one from the Materials Project"}, "values": {"electron_mass_mₑ": 47, "electron_masses_by_direction_mₑ": {"along b": 25, "along c": 46, "normal to the bc plane": "over 50"}, "electron_density_of_states_mass_mₑ": 12, "effective_density_of_conduction_states_at_300_K_per_cm3": 1.1e+21, "conduction_bottom_at": "Γ", "distance_to_the_next_conduction_band_of_its_spin_eV": 0.0, "distance_to_the_conduction_bottom_of_the_other_spin_eV": 0.59, "hole_mass_mₑ": 10, "hole_masses_by_direction_mₑ": {"at 11° from a": 5.0, "at 11° from the normal to the ab plane": 12, "along b": "over 50"}, "hole_density_of_states_mass_mₑ": 5.2, "effective_density_of_valence_states_at_300_K_per_cm3": 2.9e+20, "valence_top_at": "zone-boundary point k = (0.5, 0, 0)", "distance_to_the_next_valence_band_of_its_spin_eV": 0.0, "distance_to_the_valence_top_of_the_other_spin_eV": 0.28}, "ground_state": {"method": "r²SCAN+U", "program": "dft", "energy_above_hull_meV_per_atom": 0, "magnetic_order": "ferromagnetic", "kind_of_order_is_decided_in_this_method": false}, "notes_on_the_results": {"notes": ["Electrons, whose edge lies at Γ: 25.4 mₑ along b, 46.0 along c and 430 normal to the bc plane, with a harmonic mean of 47.3. Their density-of-states mass, that of one band with both spins which would hold as many carriers as all their valleys do, is 12.3 mₑ. At the edge's own wavevector, the next band of its spin lies 0.07 eV higher. Among the states within 0.1 eV of the edge, that vertical distance falls to zero. The other spin's edge lies about 0.59 eV higher.", "Holes, whose edge lies at the zone-boundary point k = (0.5, 0, 0): 5.01 mₑ at 11° from a, 11.9 at 11° from the normal to the ab plane and 65 along b, with a harmonic mean of 10.0. Their density-of-states mass, that of one band with both spins which would hold as many carriers as all their valleys do, is 5.16 mₑ. At the edge's own wavevector, the next band of its spin lies 0.02 eV lower. Among the states within 0.1 eV of the edge, that vertical distance falls to zero. The other spin's edge lies about 0.28 eV lower.", "The interpolation failed our checks on a uniform k-mesh of 108 points, so these masses are from one of 672, with any finer points near the band edges.", "The remaining notes are on the crystal's structure and ground state.", "The magnetic order is undecided, since the lowest states are too close to rank with confidence."], "on_the_method": {"known_error": "We have no test on magnets or on bands as narrow as its electrons' and holes', whose masses depend strongly on the functional and the U, and whose real carriers often hop as small polarons."}}, "run_times": {"this_property": ["r²SCAN+U single point with band energies, 21 runs (62 atoms, 72 k-points, spin-polarised): from 37 s (bands at 1 k-point) to 5.2 min (bands at 320 k-points) on 16 vCPUs (AMD EPYC), summing to 62 min.", "BoltzTraP2, band interpolation and Boltzmann transport, 2 runs (62 atoms, 25 bands): 7 s (108 irreducible k-points) and 10 s (448 irreducible k-points) on 4 vCPUs (AMD EPYC).", "BoltzTraP2, band interpolation and Boltzmann transport (62 atoms, 25 bands, 1,793 irreducible k-points): 32 s on 32 vCPUs (Intel Xeon).", "Together these used 17 vCPU-hours."]}}